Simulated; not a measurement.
{"property": "cleavage", "host": "RuAl", "host_structure": "B2", "plane": "(2 1 0)", "series": ["The cleavage of B2 RuAl", "The cleavage of B2 crystals on (2 1 0)"], "definition": "The work of separation is the energy to part the crystal at a cut, per unit area, and so is the sum of the two new faces' energies. The rigid one moves the two sides apart with no atom relaxed, and the traction is its slope with the opening. The cut is the one with the lowest relaxed work that was found in the plane's own cell, and the lowest work also counts any wider cell that was searched. Griffith's toughness is the stress intensity at which a sharp mode-I crack on this plane releases the lowest work, by anisotropic elasticity in plane strain. It is given as a range over the directions of the crack's front. It leaves out lattice trapping and plastic flow, so a ductile metal's real toughness is far higher. The z axis is the plane's normal, so a slab's upper face is (2 1 0).", "method": "r²SCAN in VASP 6.6.1 (a patched build), on 24 atoms that are 16.0 Å thick, in a cell of 2.98 × 6.67 Å, with about 12.5 Å of vacuum once they're apart. The learned potential PET-MAD ranked 2 cuts of the plane's own cell, and searched the lowest for other forms, in 60 relaxations from shakes and bursts of heat. It searched 3 doubled cells likewise, for reconstructions and stepped cuts, in 1034 more. r²SCAN then relaxed the starts that are listed, and every value and structure here is DFT's. No atom was added or removed, and a reconstruction of a longer period would be missed. Proposed forms in which a layer peels off were left out, since in a metastable crystal they begin another phase. So were clean faces on which the search's heat or hard shakes had put an atom on another element's site, or sunk one metal below another, which takes diffusion. The slab's middle, with 6 of its atoms, was held as in the crystal. The rest was relaxed on 48 k-points, and the energy is on 108 k-points, with Methfessel–Paxton smearing of 0.2 eV and, where its faces differ, a dipole correction. A relaxation had that only if the slab has a gap and its two vacuum levels differ by over 1 eV. The closed cell has the same points in the plane, and its cut was opened by lengthening its third vector, with fewer points along that as it opens, which can move the curve's tail by up to 3% of the work. All values are from plane waves to 600 eV and the PAW datasets Ru_sv_GW and Al. Stresses were corrected for the basis's Pulay stress. Moments, parallel on each face, were tried on any d elements among the atoms that lose bonds. A magnetic state is given if it's over 4 meV lower, so where moments are just setting in, a traction can be too high by a few per cent of the peak. PBEsol, RPBE and r²SCAN+rVV10 repeated the key energies, and the traction at r²SCAN's peak, as single points on its structures, strained to their own lattices, but for r²SCAN+rVV10, which is on r²SCAN's. The other functionals had the starting moments of r²SCAN's magnetic states, and tried no others. Bader's charges are from critic2. Neighbours are listed out to 3.15 Å, or to 1.22 times the nearest one's distance if that is more, and gaps are those on the k-mesh. There is no spin–orbit coupling, zero-point motion or temperature.", "known_errors": "The main method missed its check against published measurements, most of them taken from abstracts or at second hand: Griffith's toughness was off by 64% (1.3 MPa√m) at the median of 12 measured planes of metallic crystals, and too low in 9, as plastic flow adds to the real one, and the order was right in 60% of the pairs whose measurements differ by over 30%. The plane of lowest toughness was one that is seen to cleave most readily in 36 of 47 crystals. In a sample of planes, a finer k-mesh or a thicker slab moved the work by under 1%, but by 3% where a face reconstructs deeply. Single points in a second code, our DFT code, on the same structures gave most works within 2%, and all within about 4%. With dispersion a slab still attracts its images: twice the vacuum raised such functionals' works by up to 0.013 J/m², which is 3% of a layered crystal's. A harder search of the wider cells was then added wherever a wider form competes, except in metallic elements, but such a plane may have a still lower one. The traction is that of the cut of the lowest rigid work, and on the learned potential another cut's peak is over 10% lower in 4% of planes.", "doubts": ["Some of these results are doubtful; see the notes after them."], "rigid_work_of_separation_J_per_m2": {"r2SCAN": 5.71, "PBEsol": 5.94, "RPBE": 4.9, "r2SCAN+rVV10": 6.29}, "relaxed_work_of_separation_J_per_m2": {"r2SCAN": 5.38, "PBEsol": 5.68, "RPBE": 4.67, "r2SCAN+rVV10": 5.95}, "agreement_on_the_lowest_work": "The methods span 1.28 J/m², or 24% of their mean size.", "peak_traction_GPa": {"r2SCAN": 36.0, "PBEsol": 35.5, "RPBE": 30.7, "r2SCAN+rVV10": 37.3}, "agreement_on_the_traction": "The methods span 6.6 GPa, or 19% of their mean size.", "opening_at_the_peak_r2SCAN_ang": 0.6, "Griffith_toughness_r2SCAN_MPa_sqrt_m": [1.29, 1.32], "stiffness_along_the_normal_r2SCAN_GPa": 371, "cut": {"bonds_broken_in_the_cell": "8 Ru–Al of 2.58 Å, 3 Al–Al of 2.98 Å, 3 Ru–Ru of 2.98 Å", "outermost_atoms": "1 Ru on the upper face and 1 Al on the lower", "gap_between_its_atomic_planes_ang": 0.67, "bonds_broken_per_nm2": 70.5, "rigid_work_per_broken_bond_r2SCAN_eV": 0.51}, "perfect_crystal_r2SCAN": {"space_group": "Pm-3m (221)", "conventional_cell_to_which_the_indices_refer": {"a_ang": 2.981}, "atoms": [{"element": "Al", "neighbours_ang": "8 Ru at 2.582, 6 Al at 2.981", "bader_charge_e": 2.04}, {"element": "Ru", "neighbours_ang": "8 Al at 2.582, 6 Ru at 2.981", "bader_charge_e": -2.04}]}, "rigid_opening_r2SCAN": {"columns": ["opening_ang", "energy_J_per_m2", "traction_GPa", "largest_moment_muB"], "rows": ["0 | 0.0 | 0.02 | –", "0.15 | 0.147 | 18.2 | –", "0.3 | 0.508 | 29.0 | –", "0.45 | 0.987 | 34.3 | –", "0.6 | 1.518 | 36.0 | –", "0.8 | 2.213 | 33.9 | 0.57", "1.05 | 3.017 | 29.0 | 0.68", "1.4 | 3.893 | 21.3 | 0.8", "1.9 | 4.711 | 12.3 | 0.98", "2.6 | 5.301 | 5.47 | 1.06", "3.6 | 5.608 | 1.54 | 1.02", "apart | 5.708 | – | 0.98"]}, "starts_on_the_coarser_mesh_r2SCAN": [{"start": "the rigid cut", "work_J_per_m2": 5.45}, {"start": "a trial of moments", "work_J_per_m2": 5.38, "ended": "as the one given"}, {"start": "a shake of the best", "work_J_per_m2": 5.38}, {"start": "the potential's lowest", "cells": 2, "cut": "another, which is stepped", "work_J_per_m2": 5.4}, {"start": "the potential's lowest", "cells": 2, "work_J_per_m2": 5.45}], "relaxed_slab_r2SCAN": {"work_function_eV": {"upper_face": 4.36, "lower_face": 4.27}, "moment_muB_per_cell": 1.75, "outermost_atoms_of_the_upper_face": [{"element": "Ru", "depth_ang": 0.0, "moved_outwards_ang": -0.17, "moved_sideways_ang": 0.11, "neighbours_ang": "2 Al at 2.516, 1 Ru at 2.659, 2 Al at 2.668, 1 Ru at 2.897, 2 Ru at 2.981", "bader_charge_e": -1.06, "moment_muB": 1.03}, {"element": "Al", "depth_ang": 0.55, "moved_outwards_ang": -0.05, "moved_sideways_ang": 0.03, "neighbours_ang": "2 Ru at 2.531, 2 Ru at 2.626, 2 Ru at 2.668, 1 Al at 2.914, 2 Al at 2.981, 1 Al at 3.005", "bader_charge_e": 1.62, "moment_muB": -0.04}, {"element": "Ru", "depth_ang": 1.08, "moved_outwards_ang": 0.08, "moved_sideways_ang": 0.13, "neighbours_ang": "2 Al at 2.583, 2 Al at 2.626, 2 Al at 2.656, 1 Ru at 2.659, 2 Ru at 2.981, 1 Ru at 3.024, 1 Ru at 3.090", "bader_charge_e": -1.43, "moment_muB": 0.72}, {"element": "Al", "depth_ang": 1.96, "moved_outwards_ang": -0.13, "moved_sideways_ang": 0.05, "neighbours_ang": "4 Ru at 2.516, 2 Ru at 2.544, 2 Ru at 2.583, 1 Al at 2.857, 1 Al at 2.934, 2 Al at 2.981, 1 Al at 3.005", "bader_charge_e": 2.07, "moment_muB": -0.02}, {"element": "Ru", "depth_ang": 2.49, "moved_outwards_ang": 0.01, "moved_sideways_ang": 0.04, "neighbours_ang": "2 Al at 2.531, 2 Al at 2.544, 2 Al at 2.569, 2 Al at 2.602, 1 Ru at 2.897, 1 Ru at 2.963, 2 Ru at 2.981, 1 Ru at 3.036, 1 Ru at 3.090", "bader_charge_e": -2.12, "moment_muB": 0.08}], "outermost_atoms_of_the_lower_face": [{"element": "Al", "depth_ang": 0.0, "moved_outwards_ang": -0.17, "moved_sideways_ang": 0.21, "neighbours_ang": "2 Ru at 2.459, 2 Ru at 2.478, 1 Al at 2.767, 2 Al at 2.981, 1 Al at 3.110", "bader_charge_e": 1.49, "moment_muB": 0.0}, {"element": "Ru", "depth_ang": 0.52, "moved_outwards_ang": -0.02, "moved_sideways_ang": 0.09, "neighbours_ang": "2 Al at 2.459, 2 Al at 2.537, 2 Al at 2.596, 1 Ru at 2.952, 2 Ru at 2.981, 1 Ru at 3.036", "bader_charge_e": -1.96, "moment_muB": 0.05}, {"element": "Al", "depth_ang": 1.23, "moved_outwards_ang": -0.07, "moved_sideways_ang": 0.02, "neighbours_ang": "4 Ru at 2.533, 2 Ru at 2.554, 1 Al at 2.907, 1 Al at 2.955, 2 Al at 2.981, 1 Al at 3.110", "bader_charge_e": 1.81, "moment_muB": 0.0}, {"element": "Ru", "depth_ang": 1.77, "moved_outwards_ang": 0.06, "moved_sideways_ang": 0.01, "neighbours_ang": "2 Al at 2.478, 2 Al at 2.529, 2 Al at 2.616, 2 Al at 2.628, 2 Ru at 2.981, 1 Ru at 3.005, 2 Ru at 3.035", "bader_charge_e": -2.36, "moment_muB": 0.0}], "structure": {"cell_ang": [[2.981, 0.0, 0.0], [0.0, 6.666, 0.0], [0.0, 0.0, 27.8]], "atoms_ang": ["Al -1.490 -2.207 6.418", "Ru 0.000 2.574 6.941", "Al -1.490 0.648 7.653", "Ru 0.000 5.342 8.190", "Al -1.490 3.309 8.935", "Ru 0.000 7.988 9.614", "Al -1.490 5.988 10.240", "Ru 0.000 10.669 10.913", "Al -1.490 8.672 11.591", "Ru 0.000 13.331 12.249", "Al -1.490 11.332 12.916", "Ru 0.000 15.998 13.582", "Al -1.490 13.998 14.249", "Ru 0.000 18.664 14.915", "Al -1.490 16.664 15.582", "Ru 0.000 21.335 16.265", "Al -1.490 19.348 16.912", "Ru 0.000 23.997 17.559", "Al -1.490 22.026 18.272", "Ru 0.000 26.706 18.930", "Al -1.490 24.712 19.454", "Ru 0.000 29.459 20.332", "Al -1.490 27.364 20.866", "Ru 0.000 31.886 21.416"]}}, "notes_on_the_results": {"doubts": ["From either of two starts, a single point for PBEsol's value kept under half the moments of the state that it repeats, so it may be another magnetic state's.", "From either of two starts, a single point for RPBE's value kept under half the moments of the state that it repeats, so it may be another magnetic state's.", "r²SCAN gave the host's atoms at the faces moments of up to 1.03 μB, though the crystal isn't a magnet. It tends to overstate metals' magnetism."]}, "run_times": ["r²SCAN relaxation of the crystal, in VASP (2 atoms): 242 s on 16 vCPUs (AMD EPYC).", "a search of cuts and their faces on the learned potential PET-MAD (24 atoms): 169 s on 16 vCPUs (Intel Xeon).", "r²SCAN relaxation of a slab, in VASP, 6 runs (24 to 48 atoms): 1,715 to 6,541 s each on 32 vCPUs (AMD EPYC, Intel Xeon).", "r²SCAN relaxation of a slab, from a shake, in VASP (24 atoms): 2,444 s on 32 vCPUs (AMD EPYC).", "r²SCAN single point of the closed cell, in VASP (24 atoms): 682 s on 32 vCPUs (AMD EPYC).", "r²SCAN single point of a slab, in VASP, 2 runs (24 atoms): 2,476 to 2,940 s each on 32 vCPUs (AMD EPYC).", "r²SCAN single point of a partly opened cut, in VASP, 10 runs (24 atoms): 814 to 5,751 s each on 32 vCPUs (AMD EPYC, Intel Xeon).", "PBEsol relaxation of the crystal, in VASP (2 atoms): 28 s on 16 vCPUs (AMD EPYC).", "PBEsol single point of the closed cell, in VASP (24 atoms): 494 s on 32 vCPUs (Intel Xeon).", "PBEsol single point of a slab, in VASP, 4 runs (24 atoms): 1,318 to 1,747 s each on 32 vCPUs (AMD EPYC).", "PBEsol single point of a partly opened cut, in VASP (24 atoms): 614 s on 32 vCPUs (AMD EPYC).", "RPBE relaxation of the crystal, in VASP (2 atoms): 31 s on 16 vCPUs (AMD EPYC).", "RPBE single point of the closed cell, in VASP (24 atoms): 424 s on 32 vCPUs (AMD EPYC).", "RPBE single point of a slab, in VASP, 4 runs (24 atoms): 1,334 to 2,079 s each on 32 vCPUs (AMD EPYC).", "RPBE single point of a partly opened cut, in VASP (24 atoms): 816 s on 32 vCPUs (AMD EPYC).", "r²SCAN+rVV10 single point of the closed cell, in VASP (24 atoms): 607 s on 32 vCPUs (AMD EPYC).", "r²SCAN+rVV10 single point of a slab, in VASP, 2 runs (24 atoms): 1,844 to 2,018 s each on 32 vCPUs (AMD EPYC, Intel Xeon).", "r²SCAN+rVV10 single point of a partly opened cut, in VASP (24 atoms): 1,688 s on 32 vCPUs (AMD EPYC).", "a search of faces in a wider cell on the learned potential PET-MAD, 7 runs (48 atoms): 434 to 1,232 s each on 16 vCPUs (AMD EPYC).", "r²SCAN phonons and stiffness of the unstrained crystal, in VASP (32 atoms): 1,253 s on 32 vCPUs (AMD EPYC)."]}